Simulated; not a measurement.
{"formula": "RbErZnTe3", "space_group": "Cmcm", "property": "infrared spectrum", "method": {"name": "r²SCAN+rVV10, from the harmonic vibrations at Γ and the Born charges, with the response to a field in r²SCAN", "program": "our DFT code", "known_error": "In our tests of r²SCAN on 200 measured infrared and Raman lines of 41 crystals, half of the frequencies were within 1.6% and nine in ten within 7%, soft ones worst, but no intensity was compared with a measurement; none of those tests used our PAW files with 4f in the core."}, "notes": ["By symmetry, the optical modes are 5Ag + 4B1g + B2g + 5B3g, seen in Raman spectra alone; 6B1u + 6B2u + 4B3u, seen in infrared spectra alone; and 2Au, seen in neither.", "Only a few kinds of bond are examined in naming a mode's motion, so it may also stretch others.", "The lines are at their harmonic, transverse frequencies. Stability away from Γ wasn't calculated. Intensities are areas, averaged over directions and for a mole of the formula as it's written. A relative one has the largest as 100, and is null where symmetry forbids the line. Brackets give the direction of the field that is absorbed. Only the main shares of the kinetic energy are given.", "The values leave out spin–orbit coupling.", "The remaining notes are on the crystal's structure and ground state.", "Er is calculated as trivalent, with its 4f electrons held in the core, so their moment and levels are left out. Its PAW file is pslibrary's, regenerated with an added f projector that was set by agreement with VASP.", "The gap in r²SCAN+rVV10 is typically 20 to 30% too narrow, by our tests.", "With spin–orbit coupling a gap in r²SCAN+rVV10 is usually too narrow, so it needn't be nearer the real one than the gap without.", "The ground state's values with spin–orbit coupling are our DFT code's without it, plus the changes that VASP finds in r²SCAN, since our DFT code can't add it with our PAW files that hold 4f electrons in the core."], "caution": "Some of these results are doubtful; see the notes after them.", "values": {"infrared_active_lines": 16, "strongest_line_cm-1": 106, "its_intensity_km_per_mol": 233, "total_intensity_km_per_mol": 776, "highest_polar_longitudinal_frequency_cm-1": 198, "lines": [{"frequency_cm-1": 28, "symmetry": "B1u (∥ c)", "relative_intensity": 0, "raman_active": false, "kinetic_energy": "Te 43%, Er 33%, Rb 24%"}, {"frequency_cm-1": 40, "symmetry": "Au", "relative_intensity": null, "raman_active": false, "kinetic_energy": "Te 52%, Er 48%"}, {"frequency_cm-1": 47, "symmetry": "Ag", "relative_intensity": null, "raman_active": true, "kinetic_energy": "Te 57%, Zn 25%, Rb 17%"}, {"frequency_cm-1": 48, "symmetry": "B1g", "relative_intensity": null, "raman_active": true, "kinetic_energy": "Te 46%, Rb 31%, Zn 23%"}, {"frequency_cm-1": 55, "symmetry": "B3g", "relative_intensity": null, "raman_active": true, "kinetic_energy": "Rb 86%"}, {"frequency_cm-1": 58, "symmetry": "B3u (∥ a)", "relative_intensity": 0, "raman_active": false, "kinetic_energy": "Te 44%, Er 27%, Zn 22%"}, {"frequency_cm-1": 64, "symmetry": "B2u (∥ b)", "relative_intensity": 0, "raman_active": false, "kinetic_energy": "Te 60%, Er 21%, Zn 18%"}, {"frequency_cm-1": 64, "symmetry": "B1u (∥ c)", "relative_intensity": 0, "raman_active": false, "kinetic_energy": "Rb 35%, Er 32%, Te 31%"}, {"frequency_cm-1": 65, "symmetry": "B3g", "relative_intensity": null, "raman_active": true, "kinetic_energy": "Te 65%, Zn 27%"}, {"frequency_cm-1": 69, "symmetry": "B1u (∥ c)", "relative_intensity": 22, "raman_active": false, "kinetic_energy": "Te 36%, Rb 28%, Er 22%"}, {"frequency_cm-1": 71, "symmetry": "B1g", "relative_intensity": null, "raman_active": true, "kinetic_energy": "Rb 60%, Te 22%, Zn 18%"}, {"frequency_cm-1": 72, "symmetry": "B3u (∥ a)", "relative_intensity": 0, "raman_active": false, "kinetic_energy": "Rb 78%"}, {"frequency_cm-1": 76, "symmetry": "Ag", "relative_intensity": null, "raman_active": true, "kinetic_energy": "Rb 74%, Te 21%"}, {"frequency_cm-1": 81, "symmetry": "B2u (∥ b)", "relative_intensity": 19, "raman_active": false, "kinetic_energy": "Rb 84%"}, {"frequency_cm-1": 93, "symmetry": "B2g", "relative_intensity": null, "raman_active": true, "kinetic_energy": "Te 100%"}, {"frequency_cm-1": 97, "symmetry": "B2u (∥ b)", "relative_intensity": 0, "raman_active": false, "kinetic_energy": "Er 76%"}, {"frequency_cm-1": 98, "symmetry": "B1g", "relative_intensity": null, "raman_active": true, "kinetic_energy": "Te 91%"}, {"frequency_cm-1": 105, "symmetry": "Au", "relative_intensity": null, "raman_active": false, "kinetic_energy": "Er 52%, Te 48%"}, {"frequency_cm-1": 106, "symmetry": "B3u (∥ a)", "relative_intensity": 100, "raman_active": false, "kinetic_energy": "Te 51%, Er 46%"}, {"frequency_cm-1": 110, "symmetry": "B3g", "relative_intensity": null, "raman_active": true, "kinetic_energy": "Te 94%"}, {"frequency_cm-1": 119, "symmetry": "Ag", "relative_intensity": null, "raman_active": true, "kinetic_energy": "Te 93%"}, {"frequency_cm-1": 124, "symmetry": "B1u (∥ c)", "relative_intensity": 92, "raman_active": false, "kinetic_energy": "Te 47%, Er 41%"}, {"frequency_cm-1": 124, "symmetry": "B2u (∥ b)", "relative_intensity": 2, "raman_active": false, "kinetic_energy": "Te 91%"}, {"frequency_cm-1": 129, "symmetry": "Ag", "relative_intensity": null, "raman_active": true, "kinetic_energy": "Te 96%"}, {"frequency_cm-1": 129, "symmetry": "B1g", "relative_intensity": null, "raman_active": true, "kinetic_energy": "Zn 58%, Te 41%", "motion": "stretches Zn–Te"}, {"frequency_cm-1": 131, "symmetry": "B3u (∥ a)", "relative_intensity": 41, "raman_active": false, "kinetic_energy": "Zn 59%, Te 41%", "motion": "stretches Zn–Te"}, {"frequency_cm-1": 134, "symmetry": "B1u (∥ c)", "relative_intensity": 11, "raman_active": false, "kinetic_energy": "Te 59%, Er 40%"}, {"frequency_cm-1": 134, "symmetry": "B3g", "relative_intensity": null, "raman_active": true, "kinetic_energy": "Te 99%"}, {"frequency_cm-1": 143, "symmetry": "B2u (∥ b)", "relative_intensity": 10, "raman_active": false, "kinetic_energy": "Er 56%, Te 42%"}, {"frequency_cm-1": 167, "symmetry": "Ag", "relative_intensity": null, "raman_active": true, "kinetic_energy": "Zn 68%, Te 32%", "motion": "stretches Zn–Te"}, {"frequency_cm-1": 186, "symmetry": "B2u (∥ b)", "relative_intensity": 14, "raman_active": false, "kinetic_energy": "Zn 55%, Te 31%", "motion": "stretches Zn–Te"}, {"frequency_cm-1": 190, "symmetry": "B1u (∥ c)", "relative_intensity": 21, "raman_active": false, "kinetic_energy": "Zn 64%, Te 29%", "motion": "stretches Zn–Te"}, {"frequency_cm-1": 190, "symmetry": "B3g", "relative_intensity": null, "raman_active": true, "kinetic_energy": "Zn 71%, Te 29%", "motion": "stretches Zn–Te"}]}, "structure": {"cell": {"a": 4.347, "b": 15.965, "c": 11.511}, "sites": [["Rb", "4c", 0, 0.2521, 0.25], ["Er", "4a", 0, 0, 0], ["Zn", "4c", 0, 0.5389, 0.25], ["Te", "4c", 0, 0.9358, 0.25], ["Te", "8f", 0, 0.3725, 0.5575]], "relaxed_in": "r²SCAN+rVV10", "starting_structure": "a calculated one from the Open Quantum Materials Database"}, "ground_state": {"method": "r²SCAN+rVV10", "program": "our DFT code", "energy_above_hull_meV_per_atom": 0, "magnetic_order_without_4f_moments": "none"}, "notes_on_the_results": {"notes": ["The second strongest line, at 124 cm⁻¹, is 92% as strong as the strongest, so a small error could make them change places.", "The Born charges, as means over directions and each element's atoms, are 1.37 for Rb, 3.52 for Er, 1.52 for Zn and −2.14 for Te. A line's dipole needn't follow from the mean Born charges, since their principal values run from 1.08 to 1.78 for Rb, from 1.55 to 4.53 for Er, from 0.72 to 1.94 for Zn and from −3.16 to −1.13 for Te.", "The remaining notes are on the crystal's structure and ground state.", "The ground state's band edges weren't searched for again with spin–orbit coupling, so its gap with that may be too wide."]}, "run_times": {"this_property": ["Our DFT code, r²SCAN+rVV10 finite-difference Γ-point phonons with their ground state (12 atoms, 48 k-points): 7.0 min on 16 vCPUs (AMD EPYC).", "Our DFT code, r²SCAN DFPT permittivity and Born charges with their ground state (12 atoms, 48 k-points, 768-point k-mesh for the field's response in a reduced basis): 7.3 min on 16 vCPUs (AMD EPYC).", "Together these used 3.8 vCPU-hours."]}}